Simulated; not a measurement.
{"formula": "ScPt2Au", "space_group": "P4/mmm", "property": "plasma frequency and Fermi velocity", "method": {"name": "r²SCAN", "program": "The DFT code and BoltzTraP2 26.3.1", "known_error": "In our tests on 28 metals, its plasma frequencies missed the measured ones by 13% in the median and were mostly too high, most of all in the magnets Fe and FeSn, at 1.7 and 2.6 times the measured."}, "notes": ["BoltzTraP2 interpolated the bands from 294 irreducible k-points. The sums over the Fermi surface are at 300 K, without spin–orbit coupling. The plasma frequency is Drude's, unscreened. All electrons are taken to have one mean free path λ, which isn't calculated. Correlations that make electrons heavier are left out."], "values": {"plasma_frequency_eV": 2.55, "rms_fermi_velocity_1e5_m_per_s": 7.3, "resistivity_times_mean_free_path_1e-16_ohm_m2": 61.3, "lowest_plasma_frequency_eV": 2.51, "highest_plasma_frequency_eV": 2.61, "resistivity_times_mean_free_path_along_best_axis_1e-16_ohm_m2": 58.2, "resistivity_times_mean_free_path_along_worst_axis_1e-16_ohm_m2": 62.9}, "structure": {"cell": {"a": 4.083, "c": 3.912}, "sites": [["Sc", "1a", 0, 0, 0], ["Pt", "2e", 0, 0.5, 0.5], ["Au", "1c", 0.5, 0.5, 0]], "relaxed_in": "r²SCAN", "starting_structure": "a calculated one from the Alexandria database"}, "ground_state": {"method": "r²SCAN", "program": "dft", "energy_above_hull_meV_per_atom": 6, "magnetic_order": "none"}, "notes_on_the_results": {"notes": ["The plasma frequency is 2.51 eV in the ab plane and 2.61 along c, with a root mean square of 2.55. On their own k-mesh, these sums have 0.076 states per eV and atom at the Fermi level.", "The resistivity times λ is 62.9 × 10⁻¹⁶ Ω m² in the ab plane and 58.2 along c, with a harmonic mean of 61.3."]}, "run_times": {"this_property": ["r²SCAN single point with band energies, 3 runs (4 atoms, 640 k-points): from 9 s (bands at 115 k-points) to 11 s (bands at 320 k-points) on 4 vCPUs (AMD EPYC), summing to 29 s.", "BoltzTraP2, band interpolation and Boltzmann transport, 2 runs (4 atoms, 4 bands): 8 s (115 irreducible k-points) and 9 s (294 irreducible k-points) on 4 vCPUs (AMD EPYC).", "Together these used 3.1 vCPU-minutes."]}}